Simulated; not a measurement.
{"formula": "InSn3Bi", "space_group": "Pnma", "property": "Mössbauer parameters", "of": {"nucleus": "119Sn"}, "method": {"name": "r²SCAN+rVV10", "program": "dft", "known_error": "In our tests its isomer shifts missed 27 measured ones by 0.12 mm/s on average, and its splittings were typically a quarter off, and too large for tin(II)."}, "notes": ["The parameters are for atoms at rest. Velocities are for the γ ray of 23.87 keV. The splitting has the sign of eQVzz, for the excited level's tabulated quadrupole moment Q of −132 mb (Stone, IAEA, INDC(NDS)-0833, 2021). A site's number counts its element's sites in the structure's order.", "The isomer shift is against CaSnO₃ or SnO₂, from the density at the nucleus by a straight line that is fitted to the measured shifts of 27 sites. How well it ranks similar crystals hasn't been tested.", "Spin–orbit coupling is left out, which can move the gradients at and beside In, Sn and Bi. In our tests it moved some heavy elements' by next to nothing, and Bi's in Bi₂Se₃ by over half.", "Where the asymmetry is near 1, the signs and Vzz's axis say little."], "caution": "The crystal's structure or ground state is in some doubt; see the notes after the results.", "values": {"sites": {"Sn1": {"isomer_shift_mm_per_s": 2.72, "quadrupole_splitting_mm_per_s": 0.28, "Vzz_1e21_V_per_m2": 2.97, "asymmetry": 0.98}, "Sn2": {"isomer_shift_mm_per_s": 2.8, "quadrupole_splitting_mm_per_s": 0.44, "Vzz_1e21_V_per_m2": -4.7, "asymmetry": 0.95, "Vzz_axis": "at 33° to its shortest bond (to In)"}}, "mean_isomer_shift_mm_per_s": 2.77}, "structure": {"cell": {"a": 9.853, "b": 8.503, "c": 6.881}, "sites": [["In", "4c", 0.1792, 0.25, 0.2191], ["Sn", "4c", 0.3716, 0.25, 0.8091], ["Sn", "8d", 0.1493, 0.0467, 0.5951], ["Bi", "4a", 0, 0, 0]], "relaxed_in": "r²SCAN+rVV10", "starting_structure": "a calculated one from the Alexandria database"}, "ground_state": {"method": "r²SCAN+rVV10", "program": "dft", "energy_above_hull_meV_per_atom": 142, "magnetic_order": "none"}, "notes_on_the_results": {"notes": ["At Sn1, a coarser mesh of k-points changes the quadrupole splitting by 0.03 mm/s.", "At Sn1 the asymmetry is so near 1 that the quadrupole splitting and Vzz have no sign.", "At Sn2, a coarser mesh of k-points changes the quadrupole splitting by 0.03 mm/s.", "By Löwdin's projections, Sn1's valence shell holds 1.62 s and 2.35 p electrons, of which the p orbital along the axis of Vzz holds 0.77 electrons, and the two across it 0.79 each on average; Sn2's valence shell holds 1.62 s and 2.32 p electrons, of which the p orbital along the axis of Vzz holds 0.82 electrons, and the two across it 0.75 each on average. These counts move charge from anions to cations, so they compare only between sites with like neighbours, and to about 0.03 electron. In our tests an imbalance of under 0.2 electron followed the gradient poorly. In a few test crystals an s electron was worth about +3.6 mm/s of shift, and a p electron −0.4.", "The remaining notes are on the crystal's structure and ground state.", "The crystal's relaxation moved far from the starting structure."]}, "run_times": {"this_property": ["r²SCAN+rVV10 single point with electric field gradients, 2 runs (20 atoms): 13 s (160 k-points) and 26 s (336 k-points) on 16 vCPUs (AMD EPYC).", "r²SCAN+rVV10 single point (20 atoms, 160 k-points): 20 s on 16 vCPUs (AMD EPYC).", "Together these used 16 vCPU-minutes."]}}